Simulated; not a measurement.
{"property": "hyperfine couplings of a paramagnetic defect, as ESR and ENDOR would see them", "host": "α-Al₂O₃", "formula": "Al2O3", "defect": "Tc on a site of Al", "symbol": "Tc_Al", "charge": 2, "spin_S": "1", "method": "Every coupling is calculated by DFT, and not measured, in the plane-wave PAW program VASP 6.6.1 (a patched build), with the tensors as in Szász, Hornos, Marsman and Gali (Phys. Rev. B 88, 075202). Each is under its method's name: the screened hybrid HSE06; DD-PBE0, an unscreened hybrid with a share of 1/ε∞ = 0.322 of exact exchange (with ε∞ from r²SCAN in our DFT code); the meta-GGA r²SCAN; or the GGA PBEsol. With less exact exchange a trapped carrier tends to spread further. The cell has 190 sites, on r²SCAN's lattice from our DFT code, with the Γ point alone, a cutoff of 400 eV and the PAW files Al_GW, O and Tc_sv_GW. The starting structure and the spin came from an earlier search over sites, shapes and spins, in r²SCAN and HSE06 in our DFT code. HSE06 relaxed it at that spin, aiming at forces under 0.05 eV/Å. Each method was then made self-consistent at that one structure and spin, from HSE06's orbitals. The contact term includes VASP's perturbative term for the core's polarisation at O and Tc, which VASP finds with a GGA's potential in every method. It leaves out the frozen core's polarisation at Al. No zero-field splitting is given, since this method can't give one for spins on heavier atoms or on separate anions. The calculation is scalar-relativistic, with no spin–orbit coupling, and so has no g shift and no orbital term. It has no vibrations either. Nuclear spins, moments and abundances are from EasySpin's table, after Stone (IAEA INDC(NDS)-0658 and 0650).", "lab_check": "For transition-metal guests' own nuclei, the method missed its check against 28 measured couplings: HSE06's median error in a coupling's size was 39%, with 8 within 30%. DD-PBE0's was 39%, r²SCAN's 51% and PBEsol's 48%. Even the 16 d³ and d⁵ ions of V to Fe, which have little orbital moment, were all too small in size in HSE06, by 30 to 57%. The 5 d⁷ and d⁸ ions of Co, Ni and Cu, whose orbital term is left out, were all too large, by 15 to 216%. For nuclei other than transition-metal guests' own, the method passed its check against 73 measured couplings of 45 centres: HSE06's median error in a coupling's size was 7%, with 65 within 30%. DD-PBE0's was 7%, r²SCAN's 10% and PBEsol's 19%. HSE06's median error in 16 measured quadrupole couplings' sizes was 8%, and 58 of 71 centres had the point group of their source's model. Signs weren't checked, and many of the measured values were read from abstracts or from others' tables. Another 8 measured centres have no finished calculation.", "known_error": "In tests in HSE06 on a few centres, the largest coupling of the atom with the most spin changed by up to 7% in a cell twice as large (5 centres, in SiC, AlN, Si₃N₄ and HfO₂), by up to 3% with a higher cutoff and finer grids (9 centres), and by under 1% when relaxed further (10). In the first two of those tests, weaker couplings changed by up to 11% and 6%. All of those were at the Γ point. For five more centres in smaller cells of InGaZnO₄, In₂O₃ and ZnO, three of them at a mean-value point, the higher cutoff and finer grids changed none by over 4%. In narrower gaps the spin reaches further, and the errors are larger: for Se⁺ in Si, in PBEsol, 512 sites on a mesh changed the nearest Si's coupling by about 20%, and a weaker one by over a factor of two. Each PAW file was tested on a few small radicals or free ions, against all-electron X2C in PySCF in the same functional, with the coupling's operator by our own code. Each isotope below has VASP's error in a for the worst test with s-like spin, and for the worst with pure p or d spin, whose a comes from polarisation alone, where there was such a test. Those errors are percentages of the all-electron HSE06 value, and a positive one lies on the side away from zero. With p or d spin, much of r²SCAN's and PBEsol's difference from HSE06 in a is this error in the core's treatment, so b and the atoms' spins compare the functionals more fairly. The field gradients weren't tested in that way. Quadrupole couplings of B, Zn, Ga, Ge and In may be somewhat off. Searching 47 defects again, with three times the random moves, found a state that was over 0.1 eV lower at 5 of their 154 stable charges (3%), all in oxides.", "definitions": "Couplings are for H = S·A·I, with the state's whole spin S, and include the sign of the isotope's magnetic moment. The isotropic part a is the contact term. The axial part b is half of the dipolar principal value of largest size, so an axial tensor has a + 2b along its axis and a − b across it. At g = 2, 28.0 MHz splits a line by 1 mT. Vzz is the electric field gradient's principal value of largest size, and η is |Vxx − Vyy|/|Vzz|. In the methods other than HSE06, b and Vzz are from the principal values whose axes lie nearest to HSE06's. An atom's spin is the net spin, in electrons, of all the space that is nearer to it than to any other atom, so a vacancy's is shared among its neighbours. The parts by angular momentum are those within its PAW sphere, which misses much of a diffuse orbital and can take in some of a neighbour's. Places are in Å from the defect's middle. They and the axes are in the Cartesian frame of the primitive cell below. A small v is a vacancy.", "notes": ["Spin lies in the d shell of Tc. Except in high-spin d⁵ and octahedral d³, the missing orbital term can change its couplings by up to a factor of three, or even their sign.", "The quadrupole coupling of Al may be somewhat too small, through its PAW file."], "structure_in_HSE06": {"in_words": "One Tc lies on a 6-fold site of Al, with 6 O at 1.85 to 1.99 Å.", "atoms_as_element_x_y_z_spin": ["Tc 0.00 0.00 0.00 1.55", "O 0.79 1.42 0.87 0.06", "O -1.63 -0.10 0.90 0.08", "O 0.92 -1.44 0.90 0.13", "O 1.47 -0.06 -1.30 0.02", "O -0.76 -1.28 -1.31 0.04", "O -0.72 1.30 -1.32 0.07"]}, "spin_on_all_atoms_by_element": {"HSE06": {"Al": 0.04, "O": 0.41, "Tc": 1.55}, "DD-PBE0": {"Al": 0.04, "O": 0.39, "Tc": 1.57}, "r²SCAN": {"Al": 0.04, "O": 0.43, "Tc": 1.52}, "PBEsol": {"Al": 0.06, "O": 0.52, "Tc": 1.42}}, "isotopes": {"⁹⁹Tc": {"I": "9/2", "γ/2π_MHz/T": 9.629, "Q_barn": -0.129, "natural_abundance_percent": 0.0, "tests_on_radicals": {"with pure d spin": {"all_electron_a_in_HSE06_MHz": -621, "VASP's_error_percent": {"HSE06": 1, "r²SCAN": 2, "PBEsol": 0}}}}, "¹⁷O": {"I": "5/2", "γ/2π_MHz/T": -5.774, "Q_barn": -0.0256, "natural_abundance_percent": 0.038, "tests_on_radicals": {"with s-like spin": {"all_electron_a_in_HSE06_MHz": -275, "VASP's_error_percent": {"HSE06": 3, "r²SCAN": 15, "PBEsol": 6}}, "with pure p spin": {"all_electron_a_in_HSE06_MHz": -58.8, "VASP's_error_percent": {"HSE06": 5, "r²SCAN": 69, "PBEsol": 19}}, "VASP's_error_in_b_in_HSE06_percent": 2}}, "²⁷Al": {"I": "5/2", "γ/2π_MHz/T": 11.103, "Q_barn": 0.1466, "natural_abundance_percent": 100.0, "tests_on_radicals": {"with s-like spin": {"all_electron_a_in_HSE06_MHz": 640, "VASP's_error_percent": {"HSE06": -1, "r²SCAN": -5, "PBEsol": 0}}, "with pure p spin": {"all_electron_a_in_HSE06_MHz": -118, "VASP's_error_percent": {"HSE06": 4, "r²SCAN": 11, "PBEsol": -4}}, "VASP's_error_in_b_in_HSE06_percent": 0}}}, "about_the_shells": "No symmetry was imposed on the runs. The approximate point group has those of the crystal's operations that keep the nearby atoms within 0.07 Å (0.2 Å in a flexible network, if its bonds match), and the main spins and their couplings within 15%, in HSE06 or on a mesh if one was run. Spins and tensors are averaged over it, since the supercell and its k-point often have less symmetry than the defect. Where they split like nuclei by more than that, the group found is too low. A shell is the nuclei of one element that lie about as far from the defect's middle and whose principal values match within about 5% of the largest, by symmetry or by chance. Its values are their mean, and its place, neighbours and axis are those of one of them. Only the defect's own atoms, those with the most spin and the most strongly coupled are given, and none that lies nearly as close to the defect's image in the next cell. The values are for one frozen structure, whose spin can be gathered on fewer atoms than ESR finds. A real centre that hops or tunnels between like distortions shows their average, and one on another of the host's sites may differ.", "approximate_point_group": "C1", "shells": [{"nucleus": "⁹⁹Tc", "count": 1, "role": "the defect's own and the one with the most spin in HSE06", "place_Å": "0.00 0.00 0.00", "neighbours": "6 O at 1.85 to 1.99 Å", "spin_on_each_atom": {"HSE06": 1.546, "DD-PBE0": 1.571, "r²SCAN": 1.524, "PBEsol": 1.421}, "spin_in_its_sphere_in_HSE06": {"s": 0.007, "p": 0.006, "d": 1.511, "f": 0.002}, "isotropic_a_MHz": {"HSE06": -337, "DD-PBE0": -375, "r²SCAN": -331, "PBEsol": -232}, "core's_part_of_a_in_HSE06_MHz": -81.4, "axial_b_MHz": {"HSE06": 64.2, "DD-PBE0": 65.5, "r²SCAN": 57.4, "PBEsol": 58.8}, "principal_values_in_HSE06_MHz": [-427, -376, -209], "axis_of_b_in_HSE06": "-0.52 0.80 -0.28", "quadrupole_coupling_eQVzz/h_MHz": {"HSE06": 41.6, "DD-PBE0": 42.7, "r²SCAN": 37.6, "PBEsol": 37.1}, "η_in_HSE06": 0.9}, {"nucleus": "¹⁷O", "count": 1, "place_Å": "-1.63 -0.10 0.90", "from_the_nearest_atom_with_the_most_spin_Å": 1.87, "neighbours": "1 Tc at 1.87 Å and 3 Al at 1.91 to 2.11 Å", "spin_on_each_atom": {"HSE06": 0.08, "DD-PBE0": 0.077, "r²SCAN": 0.082, "PBEsol": 0.099}, "spin_in_its_sphere_in_HSE06": {"s": 0.001, "p": 0.046}, "isotropic_a_MHz": {"HSE06": -1.23, "DD-PBE0": -1.53, "r²SCAN": -4.34, "PBEsol": 0.34}, "core's_part_of_a_in_HSE06_MHz": 4.32, "axial_b_MHz": {"HSE06": -7.32, "DD-PBE0": -7.27, "r²SCAN": -7.26, "PBEsol": -7.16}, "principal_values_in_HSE06_MHz": [-15.9, 6.79, 5.38], "axis_of_b_in_HSE06": "-0.28 0.81 -0.51", "quadrupole_coupling_eQVzz/h_MHz": {"HSE06": 3.18, "DD-PBE0": 3.25, "r²SCAN": 3.02, "PBEsol": 2.66}, "η_in_HSE06": 0.96}, {"nucleus": "¹⁷O", "count": 1, "place_Å": "0.79 1.42 0.87", "from_the_nearest_atom_with_the_most_spin_Å": 1.85, "neighbours": "1 Tc at 1.85 Å and 3 Al at 1.90 to 2.12 Å", "spin_on_each_atom": {"HSE06": 0.058, "DD-PBE0": 0.053, "r²SCAN": 0.061, "PBEsol": 0.082}, "spin_in_its_sphere_in_HSE06": {"p": 0.025}, "isotropic_a_MHz": {"HSE06": -0.2, "DD-PBE0": -0.29, "r²SCAN": -3.16, "PBEsol": 0.66}, "core's_part_of_a_in_HSE06_MHz": 2.56, "axial_b_MHz": {"HSE06": -7.11, "DD-PBE0": -7.16, "r²SCAN": -7.01, "PBEsol": -6.59}, "principal_values_in_HSE06_MHz": [-14.4, 9.35, 4.46], "axis_of_b_in_HSE06": "0.68 -0.56 0.47", "quadrupole_coupling_eQVzz/h_MHz": {"HSE06": -2.61, "DD-PBE0": -2.66, "r²SCAN": -2.51, "PBEsol": -2.3}, "η_in_HSE06": 0.48}, {"nucleus": "¹⁷O", "count": 1, "place_Å": "0.92 -1.44 0.90", "from_the_nearest_atom_with_the_most_spin_Å": 1.93, "neighbours": "3 Al at 1.88 to 2.04 Å and 1 Tc at 1.93 Å", "spin_on_each_atom": {"HSE06": 0.125, "DD-PBE0": 0.121, "r²SCAN": 0.131, "PBEsol": 0.139}, "spin_in_its_sphere_in_HSE06": {"s": 0.001, "p": 0.083}, "isotropic_a_MHz": {"HSE06": -3.79, "DD-PBE0": -4.35, "r²SCAN": -8.57, "PBEsol": -1.17}, "core's_part_of_a_in_HSE06_MHz": 7.37, "axial_b_MHz": {"HSE06": 5.44, "DD-PBE0": 5.39, "r²SCAN": 5.11, "PBEsol": 5.35}, "principal_values_in_HSE06_MHz": [-11.6, 7.09, -6.83], "axis_of_b_in_HSE06": "-0.57 0.79 -0.25", "quadrupole_coupling_eQVzz/h_MHz": {"HSE06": -3.02, "DD-PBE0": -3.12, "r²SCAN": -2.82, "PBEsol": -2.53}, "η_in_HSE06": 0.73}, {"nucleus": "²⁷Al", "count": 1, "place_Å": "2.46 -1.45 -0.44", "from_the_nearest_atom_with_the_most_spin_Å": 2.89, "neighbours": "6 O at 1.81 to 2.04 Å", "spin_on_each_atom": {"HSE06": 0.004, "DD-PBE0": 0.003, "r²SCAN": 0.004, "PBEsol": 0.005}, "spin_in_its_sphere_in_HSE06": {"s": 0.002, "p": 0.001}, "isotropic_a_MHz": {"HSE06": 8.46, "DD-PBE0": 7.98, "r²SCAN": 9.2, "PBEsol": 10.8}, "axial_b_MHz": {"HSE06": 1.06, "DD-PBE0": 1.05, "r²SCAN": 1.05, "PBEsol": 1.1}, "principal_values_in_HSE06_MHz": [10.6, 7.48, 7.32], "axis_of_b_in_HSE06": "0.86 -0.49 -0.15", "quadrupole_coupling_eQVzz/h_MHz": {"HSE06": -3.39, "DD-PBE0": -3.42, "r²SCAN": -3.22, "PBEsol": -3.23}, "η_in_HSE06": 0.1}, {"nucleus": "²⁷Al", "count": 1, "place_Å": "2.47 1.34 1.78", "from_the_nearest_atom_with_the_most_spin_Å": 3.32, "neighbours": "6 O at 1.84 to 1.96 Å", "spin_on_each_atom": {"HSE06": 0.006, "DD-PBE0": 0.006, "r²SCAN": 0.006, "PBEsol": 0.007}, "spin_in_its_sphere_in_HSE06": {"s": 0.002, "p": 0.003, "d": 0.002}, "isotropic_a_MHz": {"HSE06": 6.79, "DD-PBE0": 6.47, "r²SCAN": 7.74, "PBEsol": 8.76}, "axial_b_MHz": {"HSE06": 1.07, "DD-PBE0": 1.05, "r²SCAN": 1.1, "PBEsol": 1.17}, "principal_values_in_HSE06_MHz": [8.93, 5.82, 5.63], "axis_of_b_in_HSE06": "0.83 0.18 0.52", "quadrupole_coupling_eQVzz/h_MHz": {"HSE06": -2.28, "DD-PBE0": -2.32, "r²SCAN": -2.13, "PBEsol": -2.1}, "η_in_HSE06": 0.7}, {"nucleus": "²⁷Al", "count": 1, "place_Å": "-0.01 2.84 -0.47", "from_the_nearest_atom_with_the_most_spin_Å": 2.88, "neighbours": "6 O at 1.79 to 2.12 Å", "spin_on_each_atom": {"HSE06": 0.003, "DD-PBE0": 0.003, "r²SCAN": 0.004, "PBEsol": 0.005}, "spin_in_its_sphere_in_HSE06": {"s": 0.001, "p": 0.001}, "isotropic_a_MHz": {"HSE06": 6.81, "DD-PBE0": 6.42, "r²SCAN": 7.46, "PBEsol": 8.8}, "axial_b_MHz": {"HSE06": 1.02, "DD-PBE0": 1.01, "r²SCAN": 1.0, "PBEsol": 1.05}, "principal_values_in_HSE06_MHz": [8.84, 5.85, 5.74], "axis_of_b_in_HSE06": "0.02 0.99 -0.12", "quadrupole_coupling_eQVzz/h_MHz": {"HSE06": -3.86, "DD-PBE0": -3.9, "r²SCAN": -3.66, "PBEsol": -3.68}, "η_in_HSE06": 0.46}, {"nucleus": "¹⁷O", "count": 1, "place_Å": "-0.76 -1.28 -1.31", "from_the_nearest_atom_with_the_most_spin_Å": 1.99, "neighbours": "3 Al at 1.91 to 2.07 Å and 1 Tc at 1.99 Å", "spin_on_each_atom": {"HSE06": 0.038, "DD-PBE0": 0.035, "r²SCAN": 0.041, "PBEsol": 0.048}, "spin_in_its_sphere_in_HSE06": {"p": 0.018}, "isotropic_a_MHz": {"HSE06": -1.51, "DD-PBE0": -1.56, "r²SCAN": -3.4, "PBEsol": -0.85}, "core's_part_of_a_in_HSE06_MHz": 1.67, "axial_b_MHz": {"HSE06": -3.45, "DD-PBE0": -3.41, "r²SCAN": -3.44, "PBEsol": -3.51}, "principal_values_in_HSE06_MHz": [-8.42, 2.43, 1.47], "axis_of_b_in_HSE06": "-0.47 0.85 -0.24", "quadrupole_coupling_eQVzz/h_MHz": {"HSE06": 3.3, "DD-PBE0": 3.34, "r²SCAN": 3.12, "PBEsol": 2.96}, "η_in_HSE06": 0.47}], "agreement_between_methods": {"about": "Each is against HSE06. The overlap is 1 − Σ|s − s′|/Σ(|s| + |s′|) over all atoms, and is 1 where their spins are the same. The counts and the mean are over the shells above that have a principal value of 5 MHz or more in HSE06, and the mean is of the changes' sizes, in the principal value whose axis lies nearest to that of HSE06's largest.", "DD-PBE0": {"overlap_of_the_atoms'_spins": 0.99, "shells_with_the_same_sign_of_a": "8 of 8", "same_strongest_shell": true, "mean_change_in_the_largest_principal_value_percent": 4}, "r²SCAN": {"overlap_of_the_atoms'_spins": 0.98, "shells_with_the_same_sign_of_a": "8 of 8", "same_strongest_shell": true, "mean_change_in_the_largest_principal_value_percent": 16}, "PBEsol": {"overlap_of_the_atoms'_spins": 0.94, "shells_with_the_same_sign_of_a": "6 of 8", "same_strongest_shell": true, "mean_change_in_the_largest_principal_value_percent": 19}}, "host_crystal": {"space_group": "R-3c", "primitive_cell_Å": ["-4.7596 0.0000 0.0000", "2.3798 -4.1219 0.0000", "-2.3798 1.3740 4.3321"], "supercell_matrix": [[-2, -3, -1], [0, 2, -1], [3, 0, -1]], "nearest_image_Å": 12.7}, "run_times": ["a rough start in PBEsol or PBEsol+U, an HSE06 relaxation, and the couplings in HSE06 and then in the three other methods, in VASP (190 atoms): 10,116 s on 16 vCPUs (AMD EPYC)."]}